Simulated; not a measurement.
{"formula": "HgCdI4", "space_group": "P-4m2", "property": "refractive index and optical absorption", "method": {"name": "r²SCAN with spin–orbit coupling, by independent particles, with the shift that would give HSE06's gap without the coupling, and without excitons, local fields or phonons", "program": "dft", "known_error": "In our tests it missed 15 measured gaps of compounds of Tl, Pb or Bi by 0.4 eV on average, mostly too low, and eight refractive indices were 4% too high."}, "notes": ["Each transition is smeared by 0.1 eV, which limits how well an onset is placed.", "Local fields would lower the index and the absorption most for light polarised perpendicular to its layers. In our tests on four layered semiconductors, that index less the one within the layers was 0.2 to 0.6 too high, so a large birefringence may be half the real one, and a small one many times too small or of the wrong sign.", "The onsets share the error of HSE06's gap. In our tests on 31 oxides and halides of Zn, Cd, Ga, In, Ge, Sn or Sb, HSE06's gap was nearly always narrower than the measured one, by 0.55 eV on average.", "The remaining notes are on the crystal's structure and ground state.", "The gap of a halide in r²SCAN+rVV10 is typically 25 to 35% too narrow, by our tests.", "With spin–orbit coupling a gap in r²SCAN+rVV10 is usually too narrow, so it needn't be nearer the real one than the gap without."], "values": {"refractive_index_at_long_wavelengths": 2.21, "electronic_permittivity": 4.89, "refractive_index_at_589_nm": 2.42, "birefringence_at_long_wavelengths": 0.042, "birefringence_at_589_nm": 0.005, "abbe_number": null, "onset_of_direct_absorption_at_1_per_μm_eV": 2.29, "onset_above_band_gap_eV": 0.1, "onset_of_direct_absorption_at_10_per_μm_eV": 3.12, "direct_absorption_at_589_nm_per_μm": 0, "efficiency_of_an_ideal_solar_cell_0.5_μm_thick_by_direct_absorption_percent": 16.2}, "structure": {"cell": {"a": 4.391, "c": 12.59}, "sites": [["Hg", "1a", 0, 0, 0], ["Cd", "1c", 0.5, 0.5, 0.5], ["I", "2g", 0, 0.5, 0.1405], ["I", "2g", 0, 0.5, 0.6386]], "relaxed_in": "r²SCAN+rVV10", "starting_structure": "a calculated one from the Open Quantum Materials Database"}, "ground_state": {"method": "r²SCAN+rVV10", "program": "dft", "energy_above_hull_meV_per_atom": 17, "magnetic_order": "none"}, "notes_on_the_results": {"notes": ["Every transition is moved up by 0.56 eV, which without the coupling would make the least direct gap 2.48 eV, as in HSE06. The coupling narrows r²SCAN's least direct gap by 0.29 eV, to 1.63 eV, which the shift makes 2.19 eV. It narrows r²SCAN's band gap by 0.29 eV, and the same change turns the 2.48 eV in HSE06 into 2.19 eV.", "Some polarisation reaches 1 per μm at 2.24 eV, and at 2.41 eV all of them do, a spread of 0.17 eV. By axis, it is first reached at 2.24 eV across c and 2.41 eV along c.", "Up to 9 eV, the mean ε₂, smoothed by 0.1 eV, has peaks of 4.4 at 4.2 eV, 6.7 at 7.2 eV and 6.0 at 8.6 eV.", "The mean index rises by 0.1994 from 656 to 486 nm, for an Abbe number of 7.1, which doesn't count, since the crystal absorbs at or near those wavelengths.", "Sunlight (AM1.5G) offers 10.8 mA/cm² above the band gap of 2.19 eV, of which a film 500 nm thick on a mirror, with no reflection at its front, absorbs 9.3. With only the radiative loss of a perfect absorber with that gap, a film's efficiency would be 16.2%.", "Without the coupling, by the same functional and shift, absorption would reach 1 per μm at 2.53 eV, which is 0.05 eV above its band gap of 2.48 eV; the spread between polarisations would be 0.31 eV; the index at 589 nm would be 2.36; a film's efficiency would be 11.5%."]}, "run_times": {"this_property": ["r²SCAN single point, 2 runs (6 atoms): 6 s (36 k-points) and 11 s (144 k-points) on 4 vCPUs (AMD EPYC).", "r²SCAN single point with band energies, 2 runs (6 atoms, 36 k-points): 6 s (bands at 3 k-points) and 18 s (bands at 40 k-points) on 4 vCPUs.", "HSE06 single point with band energies (6 atoms, 36 k-points, bands at 2 k-points): 12 s on 16 vCPUs (AMD EPYC).", "r²SCAN+SOC single point with band energies (6 atoms, 36 k-points, with a search for the band edges over many further k-points): 7 s on 16 vCPUs (AMD EPYC).", "r²SCAN+SOC single point with independent-particle optics (6 atoms, 147 k-points, 9,408-point k-mesh for the optics, 190 bands): 14 min on 16 vCPUs (AMD EPYC).", "r²SCAN single point with independent-particle optics (6 atoms, 147 k-points, 9,408-point k-mesh for the optics, 95 bands): 1.8 min on 16 vCPUs (AMD EPYC).", "r²SCAN single point with independent-particle optics (6 atoms, 100 k-points, 50-point k-mesh for the optics, 95 bands, k·p interpolation between the k-points): 63 s on 4 vCPUs (Intel Xeon).", "Together these used 4.5 vCPU-hours."]}}